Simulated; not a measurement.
{"material": "amorphous Sn₅₂Ga₄₀Zn₈ oxide", "family": "amorphous oxide semiconductors", "design": {"base": "Sn", "second": "Zn", "second_percent": 8, "third": "Ga", "third_percent": 40, "fourth": null, "fourth_percent": 0}, "nominal_atomic_percent": {"Ga": 14.71, "O": 63.24, "Sn": 19.12, "Zn": 2.94}, "method": "One cell of this glass, which learned potentials quenched from the melt and DFT then relaxed. One cell's values scatter about the glass's. Springs kept the hot anions from pairing. So fast a quench leaves more disorder than a real glass has, and the composition may really crystallise or unmix. VASP then calculated the cells in r²SCAN+rVV10 at one k-point, without spin. A cell counts as relaxed if no force is over 0.15 eV/Å. A learned potential proposes how the ions follow a strain or a field, and directions in which it slides are pinned. That can leave one cell's modulus a fifth too high. The moduli are Voigt's averages, an upper bound. Neighbours are counted within 1.32 times the cation's usual distance to its three nearest anions, and their means are over the cations. The mean bond length averages each kind of bond's median. The formation energy is from the elements' crystals and molecules, whose runs had their own cutoff and k-meshes, with no correction. The electrons' responses are plain r²SCAN's. The spectrum is of independent electrons on a finer mesh, with the empty bands raised by HSE06's shift. Tauc's line is fitted where α is 30,000 to 200,000 per cm, and no gap is given where it ends well below the cells' lowest transitions. The index is at 633 nm, from ε∞ in a finite field, with that spectrum's dispersion.", "check_against_measurements": {"summary": "Against measurements on dense films and bulk glasses of oxides and oxynitrides, this method's mean error, and its root-mean-square error in a change, were: density 1% low and 5% (45 cases); Young's modulus 18% low and 21% (29 cases); index 1% high and 3% (34 cases); dielectric constant κ 3% low and 37% (76 cases); Tauc gap 13% low and 23% (31 cases, and 1 with no value). Over amorphous materials of all sorts, they were 1% high and 2% for 50 bond lengths, and 1% high and 13% for 53 coordination numbers. No formation energy or thermal conductivity was compared.", "properties": {"density": {"bar": "met", "least_change_taken_as_resolved": "12%"}, "Young's modulus": {"bar": "missed, with an error in a change of 21% (23% among films), against a bar of 11% and 64% for predicting no change", "least_change_taken_as_resolved": "26%"}, "refractive index": {"bar": "missed, with an error in a change of 4.1% among films, against a bar of 3.5% and 19% for predicting no change", "least_change_taken_as_resolved": "7%"}, "dielectric constant κ": {"bar": "missed, with an error in a change of 37% (45% among films), against a bar of 15% and 90% for predicting no change", "least_change_taken_as_resolved": "57%"}, "mean bond length": {"bar": "missed, with an error in a change of 2.7% among films, against a bar of 2% and 22% for predicting no change", "least_change_taken_as_resolved": "4%"}, "mean coordination number": {"bar": "missed, with an error in a change of 13% (15% among films), against a bar of 10% and 69% for predicting no change", "least_change_taken_as_resolved": "17%"}}}, "atoms_in_the_cell": {"Ga": 14, "O": 62, "Sn": 19, "Zn": 3}, "density_g_per_cm3": 6.346, "youngs_modulus_gpa": 155.973, "mean_coordination": 5.583, "mean_bond_length_angstrom": 2.03, "formation_energy_ev_per_atom": -1.845, "bulk_modulus_gpa": 135.372, "shear_modulus_gpa": 59.624, "failures": [], "structure_from_the_learned_potential": {"cubic_cell_side_angstrom": 10.516, "positions_angstrom": {"Ga": [[0.785, 3.097, 9.22], [5.216, 2.636, 5.906], [10.438, 6.325, 10.491], [9.91, 2.326, 4.86], [4.54, 5.619, 1.397], [3.229, 3.805, 3.832], [3.02, 5.985, 5.797], [3.744, 8.762, 3.193], [2.194, 2.995, 6.711], [5.789, 5.229, 7.779], [9.294, 0.485, 9.688], [7.915, 7.935, 3.276], [4.393, 2.96, 10.078], [8.761, 4.746, 2.879]], "O": [[4.557, 1.866, 1.226], [10.134, 3.304, 2.915], [8.397, 3.906, 1.194], [8.646, 6.426, 10.13], [4.33, 7.313, 2.1], [10.467, 5.918, 1.925], [0.086, 8.206, 0.378], [7.862, 1.32, 8.89], [4.84, 1.581, 8.897], [6.276, 7.0, 7.545], [4.191, 9.316, 4.931], [3.327, 4.151, 5.635], [7.282, 7.247, 5.07], [6.003, 9.955, 10.238], [10.48, 9.97, 8.841], [9.15, 6.236, 7.344], [3.615, 1.684, 6.461], [7.292, 9.669, 3.622], [0.829, 3.332, 5.495], [5.672, 3.99, 0.7], [2.08, 9.443, 7.65], [9.35, 1.169, 6.398], [1.461, 1.596, 7.86], [2.669, 10.335, 10.214], [7.272, 1.637, 2.129], [10.12, 2.023, 10.303], [1.125, 6.775, 9.033], [1.274, 0.24, 5.15], [7.14, 4.206, 8.613], [6.809, 9.436, 6.471], [2.324, 2.831, 2.541], [9.914, 3.62, 7.995], [7.982, 9.035, 8.721], [0.489, 4.509, 10.443], [0.659, 0.635, 1.71], [4.582, 6.696, 4.953], [8.717, 3.583, 5.687], [5.905, 4.402, 6.109], [6.576, 1.687, 6.681], [9.618, 5.596, 4.388], [5.725, 6.368, 0.029], [7.15, 3.847, 3.692], [1.885, 4.289, 8.03], [2.098, 5.297, 3.346], [2.485, 2.544, 10.254], [4.667, 9.645, 7.833], [1.874, 8.272, 3.413], [3.673, 6.685, 7.359], [3.391, 7.741, 9.931], [4.749, 4.687, 3.043], [9.524, 0.881, 3.715], [4.866, 9.704, 1.946], [2.959, 5.15, 0.574], [7.431, 6.166, 2.748], [7.225, 8.322, 1.387], [4.438, 4.489, 8.834], [9.807, 8.353, 3.363], [9.56, 9.036, 6.076], [4.654, 2.306, 4.129], [2.747, 0.032, 3.0], [8.701, 0.019, 0.86], [1.225, 6.351, 5.699]], "Sn": [[0.64, 9.971, 3.358], [0.357, 10.346, 6.896], [9.382, 1.829, 1.722], [8.155, 7.867, 7.002], [6.448, 10.511, 8.298], [7.334, 5.02, 10.47], [0.602, 6.755, 3.721], [2.641, 1.151, 1.302], [3.228, 0.531, 8.323], [5.048, 8.215, 6.379], [10.202, 4.957, 6.318], [5.095, 8.281, 0.424], [2.894, 5.816, 9.074], [5.812, 2.912, 2.488], [6.804, 10.268, 1.732], [1.527, 8.726, 9.579], [6.282, 5.58, 4.419], [8.187, 2.735, 7.448], [1.312, 4.363, 1.714]], "Zn": [[8.187, 10.357, 5.188], [8.571, 8.374, 10.481], [3.285, 0.536, 4.851]]}}, "structure_relaxed_by_dft": {"cubic_cell_side_angstrom": 10.496, "positions_angstrom": {"Ga": [[0.752, 3.032, 9.21], [5.155, 2.711, 5.916], [10.407, 6.292, 10.476], [9.876, 2.335, 4.85], [4.54, 5.581, 1.39], [3.196, 3.788, 3.834], [3.057, 5.964, 5.855], [3.724, 8.738, 3.145], [2.176, 2.955, 6.702], [5.622, 5.356, 7.774], [9.196, 0.384, 9.614], [7.866, 7.964, 3.265], [4.388, 2.9, 10.077], [8.758, 4.758, 2.857]], "O": [[4.555, 1.839, 1.234], [10.111, 3.285, 2.893], [8.39, 3.908, 1.162], [8.614, 6.436, 10.11], [4.345, 7.282, 2.09], [10.406, 5.893, 1.953], [0.131, 8.169, 0.411], [7.805, 1.389, 8.899], [4.823, 1.519, 8.877], [6.329, 7.107, 7.553], [4.293, 9.359, 4.822], [3.353, 4.104, 5.649], [7.116, 7.342, 5.064], [5.977, 9.914, 10.172], [0.032, 9.954, 8.83], [9.159, 6.254, 7.348], [3.601, 1.656, 6.455], [7.236, 9.706, 3.605], [0.835, 3.33, 5.47], [5.667, 3.988, 0.739], [2.093, 9.363, 7.596], [9.337, 1.181, 6.401], [1.45, 1.556, 7.841], [2.693, 10.277, 10.166], [7.253, 1.646, 2.08], [10.059, 1.954, 10.248], [1.11, 6.724, 9.0], [1.293, 0.261, 5.126], [7.065, 4.279, 8.548], [6.962, 9.536, 6.499], [2.315, 2.797, 2.533], [9.86, 3.627, 8.001], [8.073, 9.147, 8.804], [0.482, 4.47, 10.435], [0.641, 0.617, 1.69], [4.539, 6.713, 4.957], [8.697, 3.606, 5.68], [5.894, 4.467, 6.111], [6.521, 1.747, 6.675], [9.588, 5.61, 4.423], [5.697, 6.341, 10.465], [7.151, 3.84, 3.685], [1.835, 4.24, 8.018], [2.063, 5.276, 3.361], [2.462, 2.504, 10.236], [4.707, 9.613, 7.678], [1.864, 8.248, 3.434], [3.833, 6.411, 7.459], [3.361, 7.68, 9.91], [4.734, 4.68, 3.075], [9.495, 0.88, 3.701], [4.806, 9.692, 1.869], [2.921, 5.124, 0.626], [7.417, 6.17, 2.773], [7.16, 8.301, 1.398], [4.401, 4.369, 8.875], [9.77, 8.347, 3.359], [9.615, 8.996, 6.072], [4.643, 2.282, 4.128], [2.729, 0.015, 2.972], [8.656, 10.479, 0.857], [1.259, 6.325, 5.738]], "Sn": [[0.633, 9.96, 3.357], [0.384, 10.352, 6.881], [9.347, 1.81, 1.676], [8.234, 7.936, 7.133], [6.392, 0.09, 8.273], [7.31, 5.0, 10.409], [0.596, 6.743, 3.748], [2.629, 1.113, 1.274], [3.237, 0.454, 8.251], [5.316, 8.287, 6.152], [10.202, 4.95, 6.339], [5.071, 8.247, 0.38], [2.85, 5.705, 9.112], [5.799, 2.903, 2.504], [6.738, 10.264, 1.697], [1.533, 8.675, 9.54], [6.256, 5.572, 4.407], [8.118, 2.792, 7.439], [1.275, 4.329, 1.741]], "Zn": [[8.231, 10.37, 5.139], [8.599, 8.362, 0.082], [3.331, 0.569, 4.788]]}}, "run_times": ["melt and quench on the learned potential PET-MAD-S 1.6 (with VASP's single points, to correct its pressure), 6 runs (98 to 103 atoms): 2,680 to 4,796 s each on 16 vCPUs (AMD EPYC).", "r²SCAN+rVV10 relaxation in VASP, 6 runs (98 to 103 atoms): 670 to 3,891 s each on 16 vCPUs (AMD EPYC, Intel Xeon).", "r²SCAN response to a field in VASP, 4 runs (98 to 103 atoms): 1,501 to 4,433 s each on 16 vCPUs (AMD EPYC, Intel Xeon).", "r²SCAN+rVV10 force constants in VASP, 4 runs (98 to 103 atoms): 1,166 to 7,054 s each on 16 vCPUs (AMD EPYC, Intel Xeon).", "r²SCAN+rVV10 elastic constants in VASP, 6 runs (98 to 103 atoms): 1,982 to 12,379 s each on 16 vCPUs (AMD EPYC, Intel Xeon).", "HSE06 levels in VASP, 4 runs (98 to 103 atoms): 419 to 753 s each on 16 vCPUs (AMD EPYC).", "r²SCAN optical spectrum in VASP, 4 runs (98 to 103 atoms): 1,310 to 1,753 s each on 16 vCPUs (AMD EPYC, Intel Xeon)."]}